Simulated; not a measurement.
{"formula": "C8H6ClNO3", "space_group": "P4_3", "property": "relaxed structure and formation energy", "method": {"name": "r²SCAN+rVV10", "program": "dft", "known_error": "On molecular and organic crystals with hydrogen in our tests, none with a Hubbard U, it put 14 formation energies 0.1 eV per atom below their measured enthalpies, and made volumes 5% too small, on average. Its competing phases and elements may have used any of our builds. Put on one zero, their energies agreed within 0.13 meV per atom in nine of ten, but about one magnetic run in fifty ended in another state."}, "notes": ["The hull is built from a list of measured and predicted phases of these elements, in the same method. Most of those were relaxed by a learned potential and then loosely by DFT, which in a few left the potential's cell as it was.", "The formation energy leaves out zero-point energy, which matters with so much hydrogen.", "The cohesive energy is relative to free atoms, and not to free molecules.", "An organic compound can lie far above the hull and still keep, since its bonds change only over high barriers.", "The groups are judged by their atoms' distances, and leave out bonds to metals.", "A label such as C1 counts that element's sites, in the structure's order.", "The formation energy is relative to graphite, H₂ molecules, O₂ molecules, N₂ molecules and Cl₂ molecules.", "Our list of phases has no other structure of this formula, so none was compared.", "In a crystal of molecules, the gap in r²SCAN+rVV10 was typically 35 to 45% narrower than by G₀W₀ in our tests."], "values": {"formation_energy_eV_per_atom": -0.237, "energy_above_hull_meV_per_atom": 373, "cohesive_energy_eV_per_atom": 4.99, "band_gap_eV": 4.03, "gap_is_direct": false, "least_direct_gap_eV": 4.22, "density_g_per_cm3": 1.63, "volume_Å3_per_atom": 10.69, "magnetic_order": "none", "covalent_groups_of_non_metals_per_formula_unit": {"C8H6ClNO3": 1}, "dimensions_of_bonding": 0, "is_polar": true, "nearest_neighbours_Å": {"H–O": 0.98, "C–H": 1.08, "C–N": 1.15, "C–O": 1.21, "C–C": 1.33, "C–Cl": 1.81}, "neighbours": {"C1": "1 N at 1.15 Å and 1 C at 1.45 Å (N–C–C 176°)", "C2": "3 C (1 at 1.45, 1 at 1.55 and 1 at 1.58 Å) and 1 Cl at 1.81 Å", "C3": "2 H at 1.09 Å (108° apart) and 2 C at 1.53 and 1.55 Å (C–C–C 108°)", "C4 and C6": "1 H at 1.08 Å and 2 C (1 at 1.33 and 1 at 1.50 to 1.51 Å) (C–C–C 113 to 114°)", "C5": "1 H at 1.08 Å, 1 O at 1.48 Å and 2 C at 1.50 and 1.53 Å", "C7": "1 O at 1.38 Å and 3 C (1 at 1.51, 1 at 1.54 and 1 at 1.58 Å)", "C8": "2 O at 1.21 and 1.33 Å (122° apart) and 1 C at 1.54 Å", "H1, H2, H3, H4 and H5": "1 C at 1.08 to 1.09 Å", "H6": "1 O at 0.98 Å, facing 1 O at 1.73 Å (O–H···O 161°)", "O1": "1 H at 0.98 Å and 1 C at 1.38 Å", "O2": "2 C at 1.33 and 1.48 Å (113° apart)", "O3": "1 C at 1.21 Å", "N": "1 C at 1.15 Å", "Cl": "1 C at 1.81 Å"}, "lowest_mixture_of_other_formulas": [{"formula": "C", "share_of_atoms": 0.368}, {"formula": "NH4Cl", "space_group": "P-43m", "share_of_atoms": 0.316, "formation_energy_eV_per_atom": -0.706, "structure_is_from": "the Materials Project"}, {"formula": "CO2", "space_group": "Pa-3", "share_of_atoms": 0.158, "formation_energy_eV_per_atom": -1.384, "structure_is_from": "the Materials Project"}, {"formula": "H2O", "space_group": "R-3", "share_of_atoms": 0.158, "formation_energy_eV_per_atom": -1.067, "structure_is_from": "the Materials Project"}], "energy_above_that_mixture_meV_per_atom": 373}, "structure": {"cell": {"a": 8.005, "c": 12.674}, "sites": [["C", "4a", 0.0039, 0.2352, 0], ["C", "4a", 0.0301, 0.4134, 0.0146], ["C", "4a", 0.0444, 0.462, 0.1322], ["C", "4a", 0.0824, 0.2672, 0.5836], ["C", "4a", 0.0951, 0.4134, 0.6567], ["C", "4a", 0.0975, 0.3083, 0.4824], ["C", "4a", 0.124, 0.4927, 0.464], ["C", "4a", 0.2717, 0.5433, 0.5347], ["H", "4a", 0.0325, 0.352, 0.1825], ["H", "4a", 0.0562, 0.1432, 0.6128], ["H", "4a", 0.0992, 0.3825, 0.74], ["H", "4a", 0.0898, 0.2241, 0.4157], ["H", "4a", 0.166, 0.5176, 0.1473], ["H", "4a", 0.247, 0.5031, 0.3319], ["O", "4a", 0.1418, 0.5459, 0.3614], ["O", "4a", 0.2533, 0.5026, 0.6355], ["O", "4a", 0.3945, 0.6152, 0.5023], ["N", "4a", 0.0272, 0.9044, 0.4891], ["Cl", "4a", 0.2175, 0.4677, 0.9427]], "relaxed_in": "r²SCAN+rVV10", "before_relaxation": {"source": "a measured one from the Crystallography Open Database", "space_group": "P4_3", "cell": {"a": 8.137, "c": 13.013}, "sites": [["C", "4a", 0.0026, 0.2351, 0], ["C", "4a", 0.0315, 0.4123, 0.0137], ["C", "4a", 0.0505, 0.4587, 0.1286], ["C", "4a", 0.0726, 0.2737, 0.5841], ["C", "4a", 0.0832, 0.4172, 0.6548], ["C", "4a", 0.0911, 0.3124, 0.4862], ["C", "4a", 0.12, 0.4932, 0.469], ["C", "4a", 0.2635, 0.5409, 0.5389], ["H", "4a", 0.036, 0.371, 0.1629], ["H", "4a", 0.048, 0.172, 0.6041], ["H", "4a", 0.093, 0.396, 0.7309], ["H", "4a", 0.095, 0.243, 0.426], ["H", "4a", 0.152, 0.511, 0.1361], ["H", "4a", 0.228, 0.516, 0.3547], ["O", "4a", 0.1446, 0.5438, 0.3682], ["O", "4a", 0.2403, 0.5014, 0.6372], ["O", "4a", 0.3863, 0.6078, 0.51], ["N", "4a", 0.0288, 0.9004, 0.4911], ["Cl", "4a", 0.2111, 0.4634, 0.9422]]}}, "measured": ["Measured at 294 K: a = 8.137 Å and c = 13.013 Å (Journal of the American Chemical Society, 2007; COD 4109431). The relaxed volume is 5.7% smaller. In the measured cell, the relaxed fractional coordinates put every atom but H within 0.12 Å of its measured place, and every H within 0.33 Å. A measured place of H is often rough, above all where it was found with X-rays, which hardly see H and put it too near the atom that it is bonded to."], "notes_on_the_results": {"notes": ["DFT reaches this structure both by itself and after a learned potential has taken the relaxation's first steps. No distortion of lower symmetry was looked for, except any that an order of spins or orbitals brings, so the crystal may be unstable against one.", "Its volume ends 6% smaller than in the measured structure from which it began. The calculation leaves out thermal and zero-point expansion.", "The strongest bonds, judged by their lengths, form separate C₈H₆O₃NCl groups, and the shortest contact between those is H–O at 1.73 Å. Between atoms other than H it is O–O at 2.68 Å.", "No moments survive from a start with parallel spins.", "The band gap is indirect, from Γ to M. The least direct gap lies at a point near k = (0.4, 0.4, 0). Here k is in the reciprocal axes of the conventional cell."]}, "run_times": {"relaxation_and_ground_state": ["The learned potential PET-MAD, first guess at the structure, which DFT may not use (76 atoms): 38 s on 4 vCPUs (AMD EPYC).", "r²SCAN+rVV10 single point, 2 runs (76 atoms, 18 k-points, spin-polarised): 16 to 32 s each on 16 vCPUs.", "r²SCAN+rVV10 relaxation, 3 runs (76 atoms): from 17 s (75 k-points, 2 steps) to 92 s (18 k-points, 17 steps) on 16 vCPUs, summing to 2.3 min.", "r²SCAN+rVV10 single point with band energies, 2 runs (76 atoms, 18 k-points): 18 s (bands at 17 k-points) and 36 s (bands at 30 k-points) on 16 vCPUs (Intel Xeon).", "Together these used 66 vCPU-minutes."]}}